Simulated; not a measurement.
{"formula": "Hf2ZrCu4Si4", "space_group": "Immm", "property": "electric field gradients and quadrupole couplings", "method": {"name": "r²SCAN", "program": "dft", "known_error": "In our tests on 74 crystals, 83 quadrupole couplings of various elements lay typically 10% from the measured ones, and within 25% four times in five, though small ones can be far off."}, "notes": ["The gradients are for atoms at rest. Vzz is the tensor's principal value of largest size. A coupling is the size of eQVzz/h, for the isotope's tabulated quadrupole moment Q (Stone, IAEA, INDC(NDS)-0833, 2021). A site's number counts its element's sites in the structure's order.", "Spin–orbit coupling is left out, which can move the gradients at and beside Hf. In our tests it moved some heavy elements' by next to nothing, and Bi's in Bi₂Se₃ by over half."], "caution": "Some of these results are doubtful; see the notes after them.", "structure": {"cell": {"a": 3.9, "b": 6.353, "c": 12.98}, "sites": [["Hf", "4i", 0, 0, 0.3755], ["Zr", "2b", 0, 0.5, 0.5], ["Cu", "8l", 0, 0.1928, 0.1701], ["Si", "4g", 0, 0.3101, 0], ["Si", "4j", 0.5, 0, 0.2165]], "relaxed_in": "r²SCAN", "starting_structure": "a calculated one from the Open Quantum Materials Database"}, "values": {"sites": {"Hf": {"Vzz_1e21_V_per_m2": 5.79, "asymmetry": 0.5, "isotope": "177Hf", "quadrupole_coupling_size_MHz": 472, "highest_NQR_line_MHz": 98.5}, "Zr": {"Vzz_1e21_V_per_m2": 2.59, "asymmetry": 0.83, "isotope": "91Zr", "quadrupole_coupling_size_MHz": 11.0, "highest_NQR_line_MHz": 3.0}, "Cu": {"Vzz_1e21_V_per_m2": -1.76, "asymmetry": 0.65, "Vzz_axis": "towards a neighbouring Cu", "isotope": "63Cu", "quadrupole_coupling_size_MHz": 9.37, "highest_NQR_line_MHz": 5.0}, "Si1": {"Vzz_1e21_V_per_m2": 1.4, "asymmetry": 0.22}, "Si2": {"Vzz_1e21_V_per_m2": 3.06, "asymmetry": 0.11}}}, "ground_state": {"method": "r²SCAN", "program": "dft", "energy_above_hull_meV_per_atom": 4, "magnetic_order": "none"}, "notes_on_the_results": {"notes": ["By Löwdin's projections, Cu's d orbitals hold 9.67 electrons, and dxy + dx²−y² − (dxz + dyz)/2 − dz² is +0.01, with z along the axis of Vzz. These counts move charge from anions to cations, so they compare only between sites with like neighbours, and to about 0.03 electron. A positive imbalance makes Vzz more positive, but uneven p orbitals, which aren't counted, often outweigh it.", "At Hf, Zr, Si1 and Si2, a coarser mesh of k-points may change the gradient by up to a quarter, or by 0.04 × 10²¹ V/m² where it is small.", "Where the asymmetry is near 1, Vzz's sign and axis say little."]}, "run_times": {"this_property": ["r²SCAN single point with electric field gradients, 2 runs (11 atoms): 12 s (648 k-points) and 17 s (1,280 k-points) on 16 vCPUs (AMD EPYC).", "r²SCAN single point (11 atoms, 648 k-points): 17 s on 16 vCPUs (AMD EPYC).", "Together these used 12 vCPU-minutes."]}}